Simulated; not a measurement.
{"formula": "VNi14Sb", "space_group": "P4/mmm", "property": "magnetic ground state among collinear orders", "method": {"name": "r²SCAN", "program": "dft", "known_error": "On metals of V to Ni other than oxides and halides in our tests, it told rightly whether a magnet has a net moment or is an antiferromagnet in 82 of 96, made strong magnets' net moments 14% too large on average, and gave moments to 13 of 22 that have no magnetic order. Its competing phases and elements may have used any of our builds. Put on one zero, their energies agreed within 0.13 meV per atom in nine of ten, but about one magnetic run in fifty ended in another state."}, "notes": ["The moments are spins alone, and a site's is that within a sphere whose radius is about 0.4 of its atom's shortest bond.", "A label such as Ni1 counts that element's sites, in the structure's order.", "The values with spin–orbit coupling rest on a further run, with no atom moved and the spins started along c. All the others leave it out.", "Moments that are too large can reverse the polarisation's sign, as they do in iron.", "In our tests r²SCAN made most magnetic metals' net moments too large, a few by over half. A weak moment can be several times too large, and even a large one may not be real."], "caution": "Some of these results are doubtful; see the notes after them.", "structure": {"cell": {"a": 5.033, "c": 7.042}, "sites": [["V", "1a", 0, 0, 0], ["Ni", "1b", 0, 0, 0.5], ["Ni", "1d", 0.5, 0.5, 0.5], ["Ni", "2e", 0, 0.5, 0.5], ["Ni", "2f", 0, 0.5, 0], ["Ni", "8r", 0.2446, 0.2446, 0.2586], ["Sb", "1c", 0.5, 0.5, 0]], "relaxed_in": "r²SCAN", "starting_structure": "a calculated one from the Alexandria database"}, "values": {"magnetic_order": "ferrimagnetic", "kind_of_order_is_decided_in_this_method": true, "net_moment_μB_per_formula_unit": 5.79, "magnetisation_T": 0.38, "site_moments_μB": {"V": -0.96, "Ni1": 0.88, "Ni2": 0.82, "Ni3": 0.8, "Ni4": 0.12, "Ni5": 0.5}, "spin_polarisation_at_fermi_level_percent": -79, "with_spin_orbit": {"sizes_of_spin_moments_μB": {"V": 0.89, "Ni": {"from": 0.1, "to": 0.87}}, "net_spin_moment_μB_per_formula_unit": 5.66}, "without_it_on_the_same_k_points": {"sizes_of_spin_moments_μB": {"V": 0.9, "Ni": {"from": 0.1, "to": 0.87}}, "net_spin_moment_μB_per_formula_unit": 5.69}, "list_of_orders": [{"order": "the ground state's order (spins opposed in all of the Ni5–V pairs at 2.52 Å)", "energy_meV_per_magnetic_atom": -2.2}, {"order": "no moments", "energy_meV_per_magnetic_atom": 39}]}, "ground_state": {"method": "r²SCAN", "program": "dft", "energy_above_hull_meV_per_atom": 54}, "notes_on_the_results": {"notes": ["By their coarse meshes of k-points, the list's energies can be several meV off.", "The polarisation is averaged over about 0.1 eV, and is negative since it favours the minority spin.", "Spins are parallel out to 2.49 Å, and opposed in all of the Ni5–V pairs at 2.52 Å and in none of the Ni5–Ni5 pairs at 2.57 Å.", "This is the lowest state found from 75 collinear starts. The list's distances and energies, per magnetic atom, are from rougher runs with fewer k-points, on the structure relaxed from parallel spins. The differences below zero are too small for those runs to tell, and the lowest had no final run. Some spins of a parallel start turned over by themselves, so there is no relaxed parallel state to compare with. The atoms that count as magnetic here are all of the V and 6/7 of the Ni."]}}